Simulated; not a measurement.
{"formula": "CuAuTe4", "space_group": "P2/c", "property": "band gap", "method": {"name": "HSE06, without phonons or spin–orbit coupling, but for the values that name the coupling", "program": "dft", "known_error": "In our tests HSE06 closed several narrow gaps, of up to 0.3 eV, and an optical one of 0.75 eV. A zero can also be false where the real crystal has a lower symmetry."}, "notes": ["The calculation keeps the crystal's symmetry, so it could miss a gap that needs orbitals or charges to order, or atoms to pair.", "The remaining notes are on the crystal's structure and ground state.", "r²SCAN+rVV10 puts Cu's and Ag's filled d levels too high, so such a compound's gap is typically 0.6 to 1.1 eV too narrow, and can close."], "structure": {"cell": {"a": 8.751, "b": 4.465, "c": 10.121, "beta": 125.91}, "sites": [["Cu", "2e", 0, 0.053, 0.25], ["Au", "2b", 0.5, 0.5, 0], ["Te", "4g", 0.1883, 0.4422, 0.4903], ["Te", "4g", 0.2937, 0.0808, 0.762]], "relaxed_in": "r²SCAN+rVV10", "starting_structure": "a calculated one, made by putting other elements into a structure from the Materials Project or the Crystallography Open Database and relaxing it with the learned potential PET-OMat"}, "values": {"band_gap_eV": 0.0, "band_gap_with_spin_orbit_eV": 0.0}, "ground_state": {"method": "r²SCAN+rVV10", "program": "dft", "energy_above_hull_meV_per_atom": 0, "band_gap_eV": 0.0, "band_gap_with_spin_orbit_eV": 0.0, "magnetic_order": "none"}, "notes_on_the_results": {"notes": ["The valence and conduction bands overlap, by at least 0.17 eV.", "When HSE06 is made self-consistent with spin–orbit coupling, any gap is still under 0.05 eV."]}, "run_times": {"this_property": ["HSE06 single point with band energies (12 atoms, 50 k-points, bands at 6 k-points): 32 s on 16 vCPUs (AMD EPYC).", "HSE06 single point (12 atoms, 50 k-points): 36 s on 16 vCPUs (AMD EPYC).", "HSE06+SOC single point with band energies (12 atoms, 50 k-points, bands at 2 k-points): 7.4 min on 16 vCPUs (AMD EPYC).", "Together these used 2.3 vCPU-hours."]}}